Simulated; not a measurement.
{"formula": "NbFe9Al2", "space_group": "P4/mmm", "property": "magnetocrystalline anisotropy and orbital moments", "method": {"name": "r²SCAN with spin–orbit coupling, in the projected form, by second variation, summed by tetrahedra, without the spins' canting", "program": "dft", "known_error": "On 20 ferromagnetic metals in our tests, given their measured structures and orders, it had the measured easy direction for 16 and the anisotropy constant within a factor of two for 10, but another order can reverse its sign. r²SCAN has no unique form for spins that can tilt. On 60 random magnets with small cells, in the DFT code but with smearing, older PAW data and coarser k-meshes, the spin–orbit part in its multicollinear form, which we trust less, differed from the projected form's by a median of 21%, and had the other sign for 6."}, "notes": ["These values belong to the calculated collinear order, which may well not be the real one, and another order would have others.", "The anisotropy is for 0 K, and includes the dipolar energy. We haven't tested the orbital moments against measurements.", "An element's sites are numbered as they come in the structure.", "The remaining notes are on the crystal's structure and ground state.", "r²SCAN puts the magnetic metals Cr, Fe and Co too low in energy beside many of their compounds, so one that has been made can seem unstable, most of all where that element is among its competing phases.", "r²SCAN can give a metal moments that are too large, or that the real one lacks, and can choose the wrong order."], "structure": {"cell": {"a": 3.596, "c": 11.474}, "sites": [["Nb", "1a", 0, 0, 0], ["Fe", "1c", 0.5, 0.5, 0], ["Fe", "2e", 0, 0.5, 0.5], ["Fe", "2h", 0.5, 0.5, 0.3407], ["Fe", "4i", 0, 0.5, 0.1786], ["Al", "2g", 0, 0, 0.339]], "relaxed_in": "r²SCAN", "starting_structure": "a guess, made by putting other elements into another crystal's structure, and relaxing or resizing it with learned potentials"}, "values": {"anisotropy_constant_MJ_per_m3": -0.37, "anisotropy_energy_meV_per_magnetic_atom": -0.038, "easy_plane_at_right_angles_to": "c", "direction_is_clear_of_the_k_point_error": true, "field_that_turns_it_out_of_the_plane_T": 0.6, "spin_magnetisation_T": 1.53, "orbital_moments_μB": {"spins along c": {"Nb": -0.019, "Fe1": 0.056, "Fe2": 0.05, "Fe3": 0.052, "Fe4": 0.058}, "spins along a": {"Nb": -0.027, "Fe1": 0.062, "Fe2": 0.052, "Fe3": 0.056, "Fe4": 0.065}}}, "ground_state": {"method": "r²SCAN", "program": "dft", "energy_above_hull_meV_per_atom": 93, "magnetic_order": "ferrimagnetic"}, "notes_on_the_results": {"notes": ["Spin–orbit coupling is added to the collinear state by second variation. In r²SCAN the spin moments within atomic spheres are Nb −0.78, Fe1 2.15, Fe2 2.52, Fe3 2.47, Fe4 2.50, Al −0.17 μB. The magnetic atoms are taken to be those of Fe1, Fe2, Fe3 and Fe4.", "The spins lie in the plane at right angles to c. Along c they cost 0.0376 meV per magnetic atom more, so K = −0.365 MJ/m³, to within about 0.011 from the k-points and how they are summed.", "In meV per magnetic atom, the energy along a less that along c is made of −0.0319 from spin–orbit coupling in second variation with smearing, +0.0017 from removing the smearing and −0.0074 from the dipolar fields between the atoms (without a sample's shape). Half the change in each element's spin–orbit energy is Nb +0.0051, Fe −0.0353, Al −0.0006. That splits what two elements cause together equally between them, and would add up to the first part if second order were exact.", "Orbital moments are means over a site's atoms, projected on orthogonalised (Löwdin) atomic orbitals, in second variation, and positive where parallel to the atom's spin.", "As a magnet it has no easy axis, and so no magnetic hardness.", "The dipolar part is summed over the spin density of the run without spin–orbit coupling. It leaves out each atom's field on itself, taking an atom to be all the points that lie nearest to it. With touching spheres as the atoms, it would be −0.0076 meV per magnetic atom, in place of −0.0074.", "In its projected form, r²SCAN sees the spin density only along the direction that is being tested, so a tilt of the spins away from that direction has no exchange field. Symmetry lets the spins cant when they lie along some of these directions. The projected form leaves out the energy of that canting, which can exceed the whole anisotropy, and reverse its sign.", "The finest k-mesh has 2,304 points. The directions' energies are summed on it by tetrahedra, which have no smearing but converge more slowly with the k-mesh. The density, the spin and orbital moments and the elements' shares have a Gaussian smearing of 0.1 eV. The PAW data and the cutoff, of 561 eV, are the defaults of the DFT code."]}, "run_times": {"this_property": ["r²SCAN single point (12 atoms, 288 k-points, spin-polarised): 62 s on 4 vCPUs (Intel Xeon).", "NumPy and SciPy, dipolar sum over the spin density: 13 s on 4 vCPUs (Intel Xeon).", "r²SCAN single point with force-theorem magnetic anisotropy, continued from the converged state (12 atoms, 288 k-points, 2,304-point k-mesh for the non-self-consistent bands, spin-polarised): 11 min on 4 vCPUs (Intel Xeon).", "Together these used 48 vCPU-minutes."]}}